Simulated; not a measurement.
{"material": "amorphous SiO₂/largely crystalline HfO₂ with an oxide layer of 75% Sr and 25% Pr", "family": "dipole layers between amorphous silica and largely crystalline hafnia", "design": {"dopant": "Sr", "codopant": "Pr", "share": 25}, "added_cations_1e14_per_cm2": {"Pr": 1.81, "Sr": 5.44}, "method": "Learned potentials made this structure. NEP89 quenched the two films, and PET-MAD relaxed them, and then, with every mass set to 25 u, melted the middle of the stack at 5000 K, held it at 3200 K for 4.5 ps, cooled it to 1400 K in 9 ps and then to 100 K, and relaxed it. r²SCAN in our DFT code at 500 eV (PAW, Γ point, dipole correction) then relaxed it for up to 12 steps, towards 0.12 eV/Å. Atoms tagged 0 stayed where the potentials put them, and those tagged 2 moved as one body. The undoped stacks' and crystalline oxides' values were calculated beforehand in our DFT code, with the same PAW files. A threshold shift is the vacuum step of a blank, which is the same stack with a layer of HfO₂, less this stack's. The learned potential is poor for open 4f shells, so it melted La in place of Pr, and only the DFT relaxation tells the two apart. There Pr is trivalent, with its 4f electrons held in the core, so their levels are left out of the gap.", "check_against_measurements": "This method missed its check: for six elements, differences between mean shifts were 0.32 V off, where 0.25 was allowed and predicting no change gives 0.44. That supports a large change's direction, and not its size. The other quantities are unchecked. No measured shift was compared for Pr. Measured with Sr alone, in other stacks: the most negative of five caps of unknown dose (Kirsch et al., Applied Physics Letters, 2008), whose shifts were 0.25 to 0.6 V in size (Sivasubramani et al., VLSI Symposium 2007).", "limits": "There is no silicon channel, gate metal or fixed charge, and the layer was put at the interface by hand. The potentials have no explicit long-range electrostatics. PET-MAD's energies favour large dipoles more than r²SCAN's do, so it probably exaggerates differences between layers. The slab's free faces can set its gap. The melt's height is fixed by an assumed volume for each oxide, which the added thickness mostly repeats.", "note": "This is one small glass. Its step scatters from glass to glass by 0.6 to 1.2 V, depending on the layer, so only the mean of many is a prediction. A state's shares are as our DFT code divides it among the atoms, and another division would give other shares.", "caution": "Some of these results are doubtful; see the notes after them.", "zero_of_the_shifts": "The blank only adds HfO₂ to HfO₂, which should shift nothing, yet its vacuum step lies 0.26 ± 0.05 V from that of the stack with no layer, for an unknown cause. So the zero of these shifts is unsure by about that much, and those from the blank were mostly more negative than the measured ones.", "threshold_shift_of_all_cells_V": {"mean": -0.888, "standard_error": 0.077, "cells": 127, "mean_from_the_stack_with_no_layer": -0.621}, "r2SCAN": {"vacuum_step_hafnia_less_silica_eV": -0.272, "slab_gap_eV": 4.23, "highest_filled_state_shares": {"Si": 0.0, "O": 0.93, "Hf": 0.04, "Pr": 0.0, "Sr": 0.02}, "lowest_empty_state_shares": {"Si": 0.1, "O": 0.64, "Hf": 0.06, "Pr": 0.04, "Sr": 0.15}, "threshold_shift_V": -1.645, "largest_force_left_eV_per_angstrom": 0.686, "dopants": {"Pr": {"effective_coordination_number": 5.47, "oxygen_bond_angstrom": 2.387, "share_of_its_oxygens_on_Si": 0.08, "share_of_its_oxygens_on_Hf": 0.92}, "Sr": {"effective_coordination_number": 5.4, "oxygen_bond_angstrom": 2.523, "share_of_its_oxygens_on_Si": 0.56, "share_of_its_oxygens_on_Hf": 0.48}}, "Si_O_Si_bridges": 44, "oxygens_on_one_Si": 8, "O_O_bonds": 0}, "structure_from_the_learned_potentials": {"cell_angstrom": [10.5, 10.5, 29.0], "elements": "Si Si O O Si O Si O O O O O Si O O O Si O O O O Si O O Si O O O O O Si O O O O O O Si O O Si O O O Si O O O O O O Si O Si O O O Si O Si Si O Si Si Si Si Si O Si O Si O O O O Hf O Hf O O Hf O O Hf Hf Hf O Hf Hf O Hf O O O O O O O O Hf Hf O O O Hf Hf O Hf O O O O O Hf O O Hf Hf O O O Hf O O O O O Hf O O O Hf Hf O O O O Hf Hf Hf O O O O O Pr O O O O O Sr O Sr Pr O O Sr Sr Sr Sr", "tags": "11101100101010010100111100111001100011101110011100100000011110100000011022212222111112112111122221212221221222112112221111211121112221221121212111111111111111111", "positions_angstrom": [[0.091, 8.894, 10.581], [7.74, 5.79, 12.859], [9.558, 8.019, 9.654], [8.092, 8.083, 7.63], [0.268, 3.053, 8.968], [8.92, 5.288, 13.786], [3.524, 4.917, 7.656], [3.116, 3.634, 6.712], [1.426, 9.244, 9.699], [4.098, 6.416, 5.164], [4.016, 3.083, 11.144], [0.769, 2.7, 5.735], [1.232, 7.529, 13.004], [2.774, 8.664, 6.134], [2.64, 6.227, 7.297], [7.574, 1.361, 9.617], [5.498, 5.743, 5.796], [0.558, 4.5, 9.599], [1.29, 6.825, 5.208], [4.812, 10.078, 5.728], [3.754, 8.162, 9.837], [4.408, 4.535, 10.533], [0.856, 8.576, 14.148], [3.428, 0.424, 10.556], [6.309, 0.128, 5.922], [5.06, 5.32, 7.303], [5.258, 8.14, 12.183], [3.943, 5.794, 11.427], [3.421, 4.691, 9.229], [6.863, 2.955, 7.366], [2.055, 2.389, 6.691], [5.119, 1.972, 9.085], [1.209, 5.981, 13.388], [10.346, 6.828, 7.549], [1.585, 2.335, 8.249], [8.13, 5.674, 8.644], [0.278, 7.676, 11.651], [7.251, 0.749, 11.102], [5.765, 1.208, 11.533], [6.619, 6.899, 5.74], [10.014, 1.324, 11.631], [10.179, 10.22, 11.36], [6.757, 7.176, 10.262], [3.594, 10.123, 8.163], [2.75, 7.057, 5.903], [8.143, 5.235, 11.308], [5.945, 4.643, 10.022], [7.271, 9.622, 11.181], [6.418, 1.572, 5.163], [9.166, 7.465, 5.308], [8.41, 1.4, 12.018], [3.431, 10.082, 6.557], [10.021, 4.987, 5.798], [7.791, 7.989, 6.023], [2.642, 0.963, 6.193], [6.151, 4.342, 5.189], [6.517, 0.387, 7.507], [3.998, 7.149, 12.403], [0.353, 2.035, 12.788], [3.112, 9.573, 9.62], [4.522, 1.623, 10.567], [9.66, 3.036, 7.718], [7.214, 5.642, 10.023], [9.029, 7.041, 8.47], [10.364, 6.546, 5.938], [6.956, 3.012, 5.732], [6.589, 1.735, 8.393], [8.534, 3.008, 5.336], [9.867, 3.431, 6.143], [10.265, 2.119, 10.22], [6.738, 8.152, 11.568], [7.341, 9.453, 5.47], [6.055, 7.361, 23.831], [8.448, 9.11, 21.824], [3.248, 0.36, 23.778], [4.983, 5.106, 14.765], [5.726, 2.111, 22.02], [9.864, 0.357, 22.309], [6.055, 0.361, 23.831], [3.198, 9.112, 21.821], [0.472, 7.328, 18.546], [3.453, 4.148, 17.988], [1.645, 1.79, 18.56], [3.29, 2.391, 19.574], [0.404, 3.641, 18.476], [7.199, 9.11, 23.408], [1.828, 4.025, 19.89], [8.361, 2.071, 19.719], [4.613, 7.361, 22.304], [4.521, 3.909, 20.204], [3.101, 8.781, 19.772], [0.652, 0.134, 16.162], [4.349, 7.263, 20.209], [5.726, 5.61, 22.019], [3.197, 2.112, 21.822], [0.806, 0.357, 23.834], [3.197, 5.614, 21.822], [2.334, 6.578, 17.951], [8.496, 3.861, 23.783], [5.44, 3.907, 17.847], [1.951, 5.608, 23.409], [6.055, 3.862, 23.833], [0.476, 9.109, 22.021], [4.249, 8.962, 18.062], [7.2, 5.61, 23.409], [1.951, 2.108, 23.409], [7.107, 3.395, 18.937], [7.2, 2.109, 23.409], [0.805, 3.858, 23.837], [3.246, 3.86, 23.777], [1.753, 7.239, 20.179], [4.717, 6.564, 16.188], [8.447, 2.112, 21.825], [6.066, 7.574, 17.251], [7.104, 0.394, 19.508], [3.247, 7.361, 23.78], [9.863, 7.358, 22.309], [4.614, 3.861, 22.305], [0.381, 7.425, 16.493], [5.91, 5.769, 18.41], [9.557, 3.688, 20.164], [3.141, 5.613, 19.591], [0.475, 5.608, 22.022], [9.534, 2.053, 18.073], [9.52, 7.505, 20.131], [6.922, 8.056, 19.119], [0.475, 2.109, 22.024], [5.502, 0.048, 18.336], [6.243, 4.078, 16.062], [1.552, 9.3, 18.541], [0.807, 7.358, 23.834], [1.952, 9.107, 23.408], [9.863, 3.858, 22.31], [0.54, 3.736, 16.458], [8.496, 7.361, 23.784], [8.496, 0.359, 23.782], [4.077, 0.304, 20.057], [8.385, 9.188, 19.709], [4.615, 0.362, 22.306], [0.294, 0.341, 18.058], [5.726, 9.111, 22.018], [9.695, 0.372, 20.136], [8.447, 5.612, 21.824], [6.383, 9.633, 16.812], [4.741, 1.868, 18.06], [9.365, 8.653, 15.556], [3.916, 6.649, 13.906], [6.284, 5.228, 13.218], [2.622, 7.981, 12.227], [3.495, 3.871, 14.787], [7.761, 7.068, 16.36], [2.541, 8.648, 16.169], [9.462, 9.19, 17.988], [1.572, 2.154, 14.927], [7.883, 5.687, 19.596], [9.98, 5.505, 18.298], [7.72, 7.452, 12.692], [1.995, 5.509, 15.763], [10.484, 4.429, 12.047], [8.674, 4.786, 16.07], [1.911, 6.646, 9.732]]}, "structure_after_r2SCAN": {"cell_angstrom": [10.5, 10.5, 29.0], "elements": "Si Si O O Si O Si O O O O O Si O O O Si O O O O Si O O Si O O O O O Si O O O O O O Si O O Si O O O Si O O O O O O Si O Si O O O Si O Si Si O Si Si Si Si Si O Si O Si O O O O Hf O Hf O O Hf O O Hf Hf Hf O Hf Hf O Hf O O O O O O O O Hf Hf O O O Hf Hf O Hf O O O O O Hf O O Hf Hf O O O Hf O O O O O Hf O O O Hf Hf O O O O Hf Hf Hf O O O O O Pr O O O O O Sr O Sr Pr O O Sr Sr Sr Sr", "tags": "11101100101010010100111100111001100011101110011100100000011110100000011022212222111112112111122221212221221222112112221111211121112221221121212111111111111111111", "positions_angstrom": [[0.153, 8.893, 10.504], [7.929, 5.629, 12.874], [9.591, 7.951, 9.686], [8.092, 8.083, 7.63], [0.271, 3.047, 8.959], [9.115, 5.044, 13.739], [3.524, 4.917, 7.656], [3.116, 3.634, 6.712], [1.392, 9.349, 9.541], [4.098, 6.416, 5.164], [4.037, 3.104, 11.154], [0.769, 2.7, 5.735], [1.266, 7.487, 13.018], [2.774, 8.664, 6.134], [2.64, 6.227, 7.297], [7.549, 1.275, 9.62], [5.498, 5.743, 5.796], [0.591, 4.498, 9.552], [1.29, 6.825, 5.208], [4.812, 10.078, 5.728], [3.66, 8.255, 10.022], [4.448, 4.562, 10.567], [0.521, 8.426, 14.019], [3.379, 0.505, 10.541], [6.309, 0.128, 5.922], [5.06, 5.32, 7.303], [5.368, 7.963, 12.41], [3.966, 5.797, 11.489], [3.472, 4.717, 9.24], [6.863, 2.955, 7.366], [2.055, 2.389, 6.691], [5.124, 1.989, 9.078], [1.326, 5.888, 13.209], [10.346, 6.828, 7.549], [1.585, 2.335, 8.249], [8.13, 5.674, 8.644], [0.612, 7.745, 11.529], [7.25, 0.69, 11.131], [5.755, 1.182, 11.523], [6.619, 6.899, 5.74], [10.024, 1.265, 11.608], [10.118, 10.186, 11.24], [6.818, 7.149, 10.36], [3.594, 10.123, 8.163], [2.75, 7.057, 5.903], [8.272, 5.164, 11.272], [5.983, 4.647, 10.055], [7.257, 9.568, 11.357], [6.418, 1.572, 5.163], [9.166, 7.465, 5.308], [8.423, 1.387, 12.008], [3.431, 10.082, 6.557], [10.021, 4.987, 5.798], [7.791, 7.989, 6.023], [2.642, 0.963, 6.193], [6.151, 4.342, 5.189], [6.517, 0.387, 7.507], [4.103, 6.98, 12.678], [0.442, 1.882, 12.753], [3.062, 9.644, 9.626], [4.528, 1.65, 10.561], [9.66, 3.036, 7.718], [7.276, 5.622, 10.063], [9.029, 7.041, 8.47], [10.364, 6.546, 5.938], [6.956, 3.012, 5.732], [6.589, 1.735, 8.393], [8.534, 3.008, 5.336], [9.867, 3.431, 6.143], [10.269, 2.127, 10.221], [6.823, 8.05, 11.725], [7.341, 9.453, 5.47], [7.008, 6.68, 23.814], [9.4, 8.429, 21.807], [4.2, -0.321, 23.762], [5.421, 4.673, 14.879], [6.679, 1.43, 22.003], [10.817, -0.324, 22.292], [7.007, -0.32, 23.814], [4.15, 8.43, 21.805], [1.287, 6.568, 18.458], [4.405, 3.302, 18.061], [2.593, 1.183, 18.547], [4.218, 1.696, 19.559], [1.354, 3.191, 18.374], [8.151, 8.429, 23.392], [2.773, 3.261, 20.003], [9.386, 1.436, 19.665], [5.566, 6.68, 22.287], [5.491, 3.206, 20.21], [4.033, 8.138, 19.762], [1.814, -0.339, 16.172], [5.255, 6.59, 20.156], [6.679, 4.929, 22.002], [4.15, 1.431, 21.805], [1.758, -0.324, 23.818], [4.15, 4.933, 21.805], [2.511, 4.953, 18.004], [9.448, 3.18, 23.766], [6.354, 3.156, 17.82], [2.903, 4.927, 23.392], [7.007, 3.181, 23.816], [1.428, 8.428, 22.004], [5.162, 8.314, 18.026], [8.153, 4.929, 23.392], [2.903, 1.427, 23.392], [8.132, 2.734, 18.755], [8.152, 1.428, 23.393], [1.758, 3.178, 23.82], [4.198, 3.179, 23.76], [2.765, 6.543, 19.922], [5.219, 6.081, 16.349], [9.4, 1.43, 21.808], [6.767, 6.847, 17.405], [8.078, -0.247, 19.521], [4.2, 6.68, 23.763], [10.815, 6.677, 22.292], [5.567, 3.18, 22.288], [1.264, 7.002, 16.476], [6.712, 5.049, 18.392], [10.538, 3.076, 20.116], [4.002, 4.808, 19.595], [1.428, 4.927, 22.006], [10.531, 1.395, 18.052], [10.468, 6.821, 20.082], [7.851, 7.371, 19.154], [1.427, 1.428, 22.007], [6.494, -0.638, 18.361], [6.783, 3.534, 15.923], [2.482, 8.581, 18.49], [1.759, 6.677, 23.817], [2.904, 8.426, 23.391], [10.816, 3.177, 22.293], [1.16, 3.116, 16.316], [9.449, 6.68, 23.767], [9.449, -0.322, 23.765], [5.063, -0.384, 20.05], [9.318, 8.546, 19.728], [5.567, -0.319, 22.289], [1.309, -0.27, 18.03], [6.678, 8.43, 22.002], [10.655, -0.29, 20.151], [9.4, 4.931, 21.807], [7.446, 8.924, 16.869], [5.748, 1.13, 18.007], [9.686, 8.099, 15.835], [4.147, 6.269, 14.11], [6.472, 5.05, 13.198], [2.821, 7.975, 12.77], [3.946, 3.461, 14.718], [8.352, 6.306, 16.334], [3.385, 8.203, 16.054], [10.332, 8.676, 18.009], [2.135, 1.593, 14.754], [8.726, 5.015, 19.614], [10.487, 4.872, 18.12], [7.864, 7.296, 12.751], [2.246, 5.053, 15.408], [10.622, 4.261, 11.991], [9.236, 4.06, 15.99], [1.942, 6.629, 9.69]]}, "notes_on_the_results": {"known_limit": "Where our DFT code holds a lanthanide's 4f shell in the core, it uses pslibrary's PAW files with an added f projector. That projector was set by agreement with VASP, so a repeat in VASP isn't wholly independent. "}, "run_times": ["melt and quench of 2 cells with the learned potential PET-MAD, 64 runs (161 atoms): 2,069 to 5,123 s each on 4 vCPUs (AMD EPYC, Intel Xeon).", "r²SCAN relaxation in our DFT code, 127 runs (161 atoms): 134 to 1,292 s each on 16 vCPUs (AMD EPYC, Intel Xeon).", "HSE06 single point in our DFT code, 4 runs (161 atoms): 418 to 782 s each on 16 vCPUs (AMD EPYC, Intel Xeon)."]}